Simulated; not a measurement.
{"formula": "Li2TaO3", "space_group": "Immm", "property": "surface energy and work function", "of": {"face": "(0 0 1)", "termination": "Li, with O at 0.28 Å beneath it as cut"}, "method": {"name": "r²SCAN on a slab", "program": "dft", "known_error": "In our r²SCAN tests, work functions were 0.2 eV too low on average and up to 0.7 (37 faces of 16 crystals), and five elements' mean surface energies within 21% of measurement; compounds' are untested."}, "notes": ["The surface stress is rough: in our test on one face of a metal, it went from 0.8 to 1.9 N/m with the mesh and the thickness.", "The cut breaks 34.9 Li–O (2.02 Å) bonds per nm², for the two new faces together.", "The slab is bare and stoichiometric. A learned potential (PET-OMat) chose its cut and starting positions, from which r²SCAN relaxed it. A reconstruction may have been missed, and no other thickness was tried.", "The values leave out spin–orbit coupling."], "structure": {"cell": {"a": 2.863, "b": 3.998, "c": 9.543}, "sites": [["Li", "4i", 0, 0, 0.3101], ["Ta", "2a", 0, 0, 0], ["O", "2d", 0.5, 0, 0.5], ["O", "4j", 0.5, 0, 0.1607]], "relaxed_in": "r²SCAN", "starting_structure": "a calculated one from the Alexandria database", "slab": {"atoms": 18, "thickness_A": 14.3, "surface_cell": {"a": 2.86, "b": 4.0, "gamma": 90.0}}}, "values": {"surface_energy_J_per_m2": 1.05, "work_function_eV": 2.3, "tensile_surface_stress_averaged_over_directions_N_per_m": -0.6, "outer_atoms_move_out_from_slab_middle_A": {"Li": -0.24}}, "ground_state": {"method": "r²SCAN", "program": "dft", "energy_above_hull_meV_per_atom": 100, "magnetic_order": "none"}, "run_times": {"this_property": ["The learned potential PET-OMat, first guess at the structure, which DFT may not use (6 atoms): 11 s on 4 vCPUs (AMD EPYC).", "The learned potential PET-OMat, screening and relaxations of candidate slabs, 3 runs (at most 112 atoms): from 30 s (1 face) to 3.5 min (14 faces) on 16 vCPUs, summing to 5.1 min.", "r²SCAN relaxation in a fixed cell, 3 runs (cell with vacuum): from 53 s (30 atoms, 100 k-points, 7 steps) to 67 s (42 atoms, 50 k-points, 9 steps) on 16 vCPUs (AMD EPYC), summing to 3.0 min.", "r²SCAN relaxation in a fixed cell (18 atoms, 130 k-points, cell with vacuum, 6 steps): 49 s on 4 vCPUs (AMD EPYC).", "r²SCAN single point, 3 runs (cell with vacuum): from 39 s (30 atoms, 196 k-points) to 74 s (42 atoms, 98 k-points) on 16 vCPUs, summing to 2.6 min.", "r²SCAN single point (6 atoms, 4,018 k-points): 3 s on one H100 GPU.", "r²SCAN single point, 4 runs: from 25 s (18 atoms, 266 k-points, cell with vacuum) to 43 s (12 atoms, 2,016 k-points) on 4 vCPUs, summing to 2.3 min.", "Together these used 3.1 vCPU-hours and 3 s of an H100.", "These runs were for 4 cuts of its faces together."]}}